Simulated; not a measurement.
{"formula": "Nb3WIr4", "space_group": "Pmmm", "property": "optical response and colour of a metal", "method": {"name": "r²SCAN", "program": "dft", "known_error": "In our tests on 21 metals, its reflectance near 633 nm missed the measured one by 4 percentage points in the median, but by 19 to 28 in copper, TiN and AuAl₂, and in an earlier test by 38 in VN."}, "notes": ["The spectrum is that of independent particles, without local fields or spin–orbit coupling. The free electrons' damping isn't calculated, but taken as 0.1 eV. The transitions between bands are smeared by 0.1 eV, and their lifetimes, which would smooth peaks and dips, are left out.", "A reflectance is a flat surface's at normal incidence, and the colour is that of its mirror reflection in daylight. They and ε are means over polarisations. The film is free-standing and has that mean ε, and the sunlight is AM1.5G. The sphere is far smaller than the wavelength, and a value for a range is a mean over photon energy.", "The lowest plasmon is taken as the first energy at which ε₁ rises through zero with an ε₂ under 2, or under 5 if that zero is sharp. The strongest peak of energy loss can lie far higher. Over 8 eV ε₁ often grazes zero, so the plasmon can be many eV wide, and another zero could have counted. Its energy hasn't been tested against measurement."], "values": {"unscreened_plasma_energy_of_free_electrons_eV": 6.7, "least_unscreened_plasma_energy_over_polarisations_eV": 6.17, "polarisation_of_plasmon_and_onset": "along a", "lowest_plasmon_eV": 13.43, "interband_onset_eV": null, "reflectance_percent": {"450 nm": 59, "550 nm": 56, "633 nm": 52, "650 nm": 51}, "permittivity_at_633_nm": {"ε1": 12, "ε2": 24}, "interband_ε2": {"0.5 eV": 56, "0.75 eV": 37, "1 eV": 22, "1.25 eV": 14, "1.5 eV": 15, "2 eV": 24, "3 eV": 27, "5 eV": 14}, "colour_CIELAB": {"L*": 79, "a*": -2, "b*": -3, "C*": 4}, "sunlight_absorbed_by_an_opaque_piece_percent": 37, "daylight_through_a_10_nm_film_percent": 14, "width_of_hyperbolic_range_eV": 0.0, "absorption_of_a_small_sphere_in_water_um2_per_um3": {"400 to 700 nm": 8.1, "700 to 1350 nm": 6.0}, "mean_interband_ε2_from_800_to_2500_nm": 26}, "structure": {"cell": {"a": 3.884, "b": 3.999, "c": 8.042}, "sites": [["Nb", "1a", 0, 0, 0], ["Nb", "2r", 0, 0.5, 0.2605], ["W", "1c", 0, 0, 0.5], ["Ir", "1f", 0.5, 0.5, 0], ["Ir", "1h", 0.5, 0.5, 0.5], ["Ir", "2s", 0.5, 0, 0.2542]], "relaxed_in": "r²SCAN", "starting_structure": "a calculated one from the Alexandria database"}, "ground_state": {"method": "r²SCAN", "program": "dft", "energy_above_hull_meV_per_atom": 23, "magnetic_order": "none"}, "notes_on_the_results": {"notes": ["The free electrons' plasma energy is 6.70 eV (7.2 along a, 6.7 along b and 6.2 along c). The plasmon is given for light polarised along a, where the crystal conducts best. That polarisation's ε₁ first rises through zero at 1.44 eV, but with an ε₂ of 13 that is too damped to count as a plasmon. The lowest zero that is sharp, or has little loss, is the plasmon at 13.43 eV.", "Up to 8 eV, the mean ε₂ of the transitions between bands has a local peak of 32 at 2.4 eV. For light polarised along a, the ε₂ of the transitions between bands is already over 1 at 0.3 eV, the lowest energy that is looked at, so no onset is given. A clear window, in which it stays under 1 just above the plasmon, is looked for only where the plasmon lies under 5 eV.", "At 633 nm, depending on the polarisation, it reflects 48% along a, 54% along b and 54% along c, a contrast of 7 points by the unrounded values.", "Between 0.5 and 5 eV, a small sphere of it in water absorbs with its most prominent peak at 1.42 eV, where its cross-section for each volume is 9.8 μm² per μm³ and ε is −0.67 + 13i for the polarisation that absorbs most. By 5 eV that cross-section has risen further, to 39. The sphere's plasmon needs ε₁ near −3.5 and a small ε₂.", "From 2.61 eV to 4.63 eV, ε₁ is negative for one polarisation and positive for another. But to count as hyperbolic it has to be larger in size than ε₂ in both, and no such range is 0.05 eV wide. Within that stretch it comes nearest at 3.08 eV, where ε is 3.8 + 23i along a, −3.7 + 29i along b and −4.6 + 29i along c."]}, "run_times": {"this_property": ["r²SCAN single point with independent-particle optics (8 atoms, 486 k-points, 142 bands, k·p interpolation between the k-points): 2.9 min on 4 vCPUs (AMD EPYC)."]}}